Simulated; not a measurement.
{"formula": "K4ScPu3S8", "space_group": "R-3m", "property": "effective masses", "method": {"name": "r²SCAN+rVV10 without spin–orbit coupling or phonons, as the bare bands' conductivity masses, averaged over each edge's carriers at 300 K", "program": "The DFT code and BoltzTraP2 26.3.1"}, "notes": ["A carrier's mass is the harmonic mean over directions.", "The distance to the next band is the least at one k-point, among the states within 0.1 eV of the edge.", "A density-of-states mass is that of one band with both spins which would hold as many carriers.", "Spin–orbit coupling splits a degenerate valence top, and can make the holes' density-of-states mass lighter.", "The moments are held in their order, which a real crystal may have lost at 300 K. Another order, even of nearly the same energy, can halve or double a heavy mass.", "Values are capped at 50 mₑ. A heavier mass is only rough, and the interpolation's noise can make it far too light.", "The calculated cell is nearly 4 copies of a smaller one. That folds the bands, so the next band can be the same one, brought from another wavevector.", "In reality an actinide's 5f bands are much changed by spin–orbit coupling and by correlation, which are left out, so the figures for any edge that is made of them are only a rough guide.", "The remaining notes are on the crystal's structure and ground state.", "A partly filled 5f shell has several states in r²SCAN, and a calculation can end in one that is up to 0.1 eV per atom above the lowest, with another gap and another ranking of the magnetic orders.", "r²SCAN puts the filled 5f levels of plutonium too high and the empty ones too low, so the real gap may be much wider than r²SCAN's.", "With spin–orbit coupling a gap in r²SCAN+rVV10 is usually too narrow, so it needn't be nearer the real one than the gap without.", "r²SCAN+rVV10 can choose the wrong magnetic order, or give one to a crystal that really has none."], "caution": "Some of these results are doubtful; see the notes after them.", "values": {"electron_mass_mₑ": 8.8, "electron_masses_by_direction_mₑ": {"in the ab plane": 6.0, "along c": "over 50"}, "electron_density_of_states_mass_mₑ": 17, "effective_density_of_conduction_states_at_300_K_per_cm3": 1.7e+21, "distance_to_the_next_conduction_band_of_its_spin_eV": 0.0, "distance_to_the_conduction_bottom_of_the_other_spin_eV": 0.48, "hole_mass_mₑ": "over 50", "hole_masses_by_direction_mₑ": {"in the ab plane": 38, "along c": "over 50"}, "hole_density_of_states_mass_mₑ": 15, "effective_density_of_valence_states_at_300_K_per_cm3": 1.4e+21, "distance_to_the_next_valence_band_of_its_spin_eV": 0.0, "distance_to_the_valence_top_of_the_other_spin_eV": 1.8}, "structure": {"cell": {"a": 8.109, "c": 21.7}, "sites": [["K", "3a", 0, 0, 0], ["K", "9e", 0.5, 0, 0], ["Sc", "3b", 0, 0, 0.5], ["Pu", "9d", 0.5, 0, 0.5], ["S", "6c", 0, 0, 0.2365], ["S", "18h", 0.1588, 0.8412, 0.5668]], "relaxed_in": "r²SCAN+rVV10", "starting_structure": "a calculated one from the Alexandria database"}, "ground_state": {"method": "r²SCAN+rVV10", "program": "dft", "energy_above_hull_meV_per_atom": 8, "magnetic_order": "ferromagnetic", "kind_of_order_is_decided_in_this_method": false}, "notes_on_the_results": {"notes": ["Electrons: 6.05 mₑ in the ab plane and 110 along c, with a harmonic mean of 8.83. Their density-of-states mass, that of one band with both spins which would hold as many carriers as all their valleys do, is 16.6 mₑ. At the edge's own wavevector, the next band of its spin lies 0.04 eV higher. Among the states within 0.1 eV of the edge, that vertical distance falls to zero. The other spin's edge lies about 0.48 eV higher.", "Holes: 38.1 mₑ in the ab plane and 220 along c, with a harmonic mean of 53. Their density-of-states mass, that of one band with both spins which would hold as many carriers as all their valleys do, is 14.5 mₑ. Two bands of one spin meet at the edge, to within 5 meV. The other spin's edge lies about 1.80 eV lower.", "The gap of these bands, 0.70 eV, is well under HSE06's, 2.14, so their edges may be other states than the real ones, or have other shapes.", "A check of the slopes at some points suggests that the interpolation makes the electrons about 11% too heavy.", "The remaining notes are on the crystal's structure and ground state.", "The ground state's moments on plutonium are the spins alone, without the orbital moments that spin–orbit coupling brings. The real moments on plutonium, and their order, may be quite different, or they may vanish.", "The magnetic order is undecided, since the lowest states are too close to rank with confidence."], "on_the_method": {"known_error": "We have no test on magnets or on bands as narrow as its electrons' and holes', whose masses depend strongly on the functional, and whose real carriers often hop as small polarons."}}, "run_times": {"this_property": ["r²SCAN+rVV10 single point with band energies, 7 runs (16 atoms, 100 k-points, spin-polarised): from 36 s (bands at 1 k-point) to 2.6 min (bands at 320 k-points) on 16 vCPUs (Intel Xeon), summing to 10 min.", "BoltzTraP2, band interpolation and Boltzmann transport (16 atoms, 16 bands, 382 irreducible k-points): 9 s on 4 vCPUs (AMD EPYC).", "Together these used 2.8 vCPU-hours."]}}